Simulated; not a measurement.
{"formula": "FrOsF6", "space_group": "R-3", "property": "band gap", "method": {"name": "HSE06, without phonons or spin–orbit coupling", "program": "dft", "known_error": "In our one test on a magnet of a 4d or 5d metal HSE06's gap was about 2 eV wider than the measured one, and in 44 magnetic insulators of 3d metals it missed by 0.7 eV on average."}, "notes": ["Whether the gap is direct is judged in the zone of the magnetic cell, which is twice as large as the crystal's primitive cell and folds its bands.", "Excitations within a partly filled d shell can absorb light far below this gap.", "Spin–orbit coupling, which is left out, may change this gap.", "The remaining notes are on the crystal's structure and ground state.", "Nearly all the compounds of Fr from which the hull is built are copies of like elements' compounds, so a missing competing phase is likelier than usual.", "The magnetic orders were compared without spin–orbit coupling, which is strong on Os, and can change which is lowest.", "r²SCAN can choose the wrong magnetic order, or give one to a crystal that really has none."], "structure": {"cell": {"a": 7.963, "c": 8.182}, "sites": [["Fr", "3a", 0, 0, 0], ["Os", "3b", 0, 0, 0.5], ["F", "18f", 0.0463, 0.2113, 0.6353]], "relaxed_in": "r²SCAN", "starting_structure": "a guess, made by putting other elements into another crystal's structure, with its cell estimated from like compounds, by learned potentials and a fit to DFT's volumes"}, "values": {"band_gap_eV": 3.82, "gap_type": "direct", "least_direct_gap_eV": 3.82, "band_gap_with_spin_orbit_eV": null}, "ground_state": {"method": "r²SCAN", "program": "dft", "energy_above_hull_meV_per_atom": 0, "band_gap_eV": 2.28, "band_gap_with_spin_orbit_eV": 1.83, "magnetic_order": "antiferromagnetic"}, "notes_on_the_results": {"notes": ["HSE06 with spin–orbit coupling isn't set up here for magnets. The change that the coupling makes in r²SCAN would leave a gap of 3.37 eV, but what it does to this partly filled shell there needn't hold in HSE06."]}, "run_times": {"this_property": ["HSE06 single point with band energies (16 atoms, 3×3×3 k-mesh, bands at 3 k-points, spin-polarised): 33 s on 32 vCPUs (Intel Xeon)."]}}